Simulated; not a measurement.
{"series": "AlCl3* + CuCl* → AlCl4* + Cu*, on the clean faces of conductors", "what_changes": "the face", "about": "These values are gathered from the members' own records, and the series may have further members that aren't given here. A pair of members is compared in the methods that have both. The methods disagree on it if two put it in opposite orders, each by more than any stated margin, and it's otherwise too close to tell if one is within that margin. Signs are counted likewise. A percentage is null where the mean size is within the margin. Agreement between methods doesn't show that they're right.", "quantities": [{"quantity": "the reaction's energy, in eV", "methods_and_checks": ["Plane-wave PAW DFT. rev-vdW-DF2 made the structures and vibrations, from starts that learned potentials proposed, and r²SCAN+rVV10, optB88-vdW and RPBE are single points on those structures. optB88-vdW is close kin to rev-vdW-DF2, so their agreement shows little, and RPBE has no dispersion, so it binds large fragments too weakly. A star marks what is adsorbed. Each fragment is alone in its cell on a clean face, where a film that grows is crowded and rough. Energies are electronic, with no zero-point energy unless they say so. Against 9 binding energies of H, O and small molecules on Ru, Rh and Ir, derived from measurements, the mean absolute error was 0.33 eV (29% of the mean size) in rev-vdW-DF2, 0.49 (43%) in r²SCAN+rVV10, 0.33 (29%) in optB88-vdW and 0.29 (25%) in RPBE. In rev-vdW-DF2, all of them were too strong. RPBE's error is mostly that of NH₃ and two alkanes, which it binds too weakly or not at all. In rev-vdW-DF2, 7 differences between them of over 0.2 eV (0.61 on average) were 25% off, and 100% had the right sign. So rev-vdW-DF2 missed our pass mark (0.2 eV and 25%, with differences under 50% off and 85% right in sign). Trends between faces are barely tested. No measured case had a halogen, a precursor or a large ligand, or was on Mo or a compound. In all 26 whole reactions that were checked against tabulated enthalpies (of metal halides, carbonyls and RuO₄), all four methods put the way from the gaseous precursor to the film too far uphill, by a mean 1.6 to 1.9 eV a molecule (47% to 57% of the mean size). Their spread doesn't show this error, and how it's shared among the steps is unknown."], "members": [{"member": "η₂-CuAl(001)", "rev-vdW-DF2": 0.51, "r²SCAN+rVV10": 0.75, "optB88-vdW": 0.47, "RPBE": 0.76}, {"member": "θ-CuAl₂(001)", "note": "Cu* moves distant atoms of the slab by up to 0.63 Å, so its energy may include a change of the face itself.", "rev-vdW-DF2": 0.05, "r²SCAN+rVV10": -0.17, "optB88-vdW": 0.03, "RPBE": 0.27}, {"member": "θ-CuAl₂(101)", "rev-vdW-DF2": 0.39, "r²SCAN+rVV10": 0.57, "optB88-vdW": 0.33, "RPBE": 0.3}], "agreement": {"margin": 0.05, "all methods but RPBE": {"on_each_member's_sign": {"agree": 2, "disagree": 0, "too_close_to_tell": 1}, "on_each_pair's_order": {"agree": 3, "disagree": 0}}, "all methods": {"on_each_member's_sign": {"agree": 2, "disagree": 1}, "on_each_pair's_order": {"agree": 2, "disagree": 0, "too_close_to_tell": 1}}, "r²SCAN+rVV10 against rev-vdW-DF2": {"on_each_member's_sign": {"agree": 2, "disagree": 0, "too_close_to_tell": 1}, "on_each_pair's_order": {"agree": 3, "disagree": 0}, "mean_difference": 0.0667, "mean_absolute_difference_as_percent_of_the_mean_size": 67.4, "mean_absolute_difference_in_changes_between_members_as_percent_of_their_mean_size": 100.0}, "optB88-vdW against rev-vdW-DF2": {"on_each_member's_sign": {"agree": 2, "disagree": 0, "too_close_to_tell": 1}, "on_each_pair's_order": {"agree": 3, "disagree": 0}, "mean_difference": -0.04, "mean_absolute_difference_as_percent_of_the_mean_size": 12.6, "mean_absolute_difference_in_changes_between_members_as_percent_of_their_mean_size": 8.7}, "RPBE against rev-vdW-DF2": {"on_each_member's_sign": {"agree": 2, "disagree": 0, "too_close_to_tell": 1}, "on_each_pair's_order": {"agree": 2, "disagree": 0, "too_close_to_tell": 1}, "mean_difference": 0.127, "mean_absolute_difference_as_percent_of_the_mean_size": 58.9, "mean_absolute_difference_in_changes_between_members_as_percent_of_their_mean_size": 73.9}}}, {"quantity": "the barrier, as the rise from the reactants to the highest of them, the top and the products, in eV", "methods_and_checks": ["Plane-wave PAW DFT. rev-vdW-DF2 made the structures and vibrations, from starts that learned potentials proposed, and r²SCAN+rVV10, optB88-vdW and RPBE are single points on those structures. optB88-vdW is close kin to rev-vdW-DF2, so their agreement shows little, and RPBE has no dispersion, so it binds large fragments too weakly. A star marks what is adsorbed. Each fragment is alone in its cell on a clean face, where a film that grows is crowded and rough. Energies are electronic, with no zero-point energy unless they say so. Against 15 barriers of small molecules on Ru, Rh, Ir and NiAl, derived from measurements (three are those of functionals that match molecular beams, one of them RPBE), the mean absolute error was 0.41 eV (46% of the mean size) in rev-vdW-DF2, 0.50 (55%) in r²SCAN+rVV10, 0.35 (39%) in optB88-vdW and 0.16 (18%) in RPBE. On average rev-vdW-DF2 put the 7 from the gas 0.56 eV (77%) too low, the 5 splittings on the surface 0.29 eV (31%) too low and the 3 recombinations 0.28 eV (22%) too high. In rev-vdW-DF2, 29 differences between them of over 0.2 eV (0.87 on average) were 58% off, and 86% had the right sign. So rev-vdW-DF2 missed our pass mark (0.2 eV and 25%, with differences under 50% off and 85% right in sign). RPBE met it. Trends between faces are barely tested. No measured case had a halogen, a precursor or a large ligand, or was on Mo or a silicide. In all 26 whole reactions that were checked against tabulated enthalpies (of metal halides, carbonyls and RuO₄), all four methods put the way from the gaseous precursor to the film too far uphill, by a mean 1.6 to 1.9 eV a molecule (47% to 57% of the mean size). Their spread doesn't show this error, and how it's shared among the steps is unknown."], "members": [{"member": "η₂-CuAl(001)", "note": "On the lowest proposed path DFT couldn't converge this step's saddle, so the barrier is only an estimate, which may be too high or too low. Further bonds part past its top.", "rev-vdW-DF2": 0.59, "r²SCAN+rVV10": 0.75, "optB88-vdW": 0.57, "RPBE": 0.8}, {"member": "θ-CuAl₂(001)", "note": "Cu* moves distant atoms of the slab by up to 0.63 Å, so its energy may include a change of the face itself. The top moves distant atoms of the slab by up to 0.56 Å, so its energy may include a change of the face itself.", "rev-vdW-DF2": 0.63, "r²SCAN+rVV10": 0.7, "optB88-vdW": 0.54, "RPBE": 0.78}, {"member": "θ-CuAl₂(101)", "rev-vdW-DF2": 0.49, "r²SCAN+rVV10": 0.7, "optB88-vdW": 0.49, "RPBE": 0.71}], "agreement": {"margin": 0.05, "all methods but RPBE": {"on_each_member's_sign": {"agree": 3, "disagree": 0}, "on_each_pair's_order": {"agree": 0, "disagree": 0, "too_close_to_tell": 3}}, "all methods": {"on_each_member's_sign": {"agree": 3, "disagree": 0}, "on_each_pair's_order": {"agree": 0, "disagree": 0, "too_close_to_tell": 3}}, "r²SCAN+rVV10 against rev-vdW-DF2": {"on_each_member's_sign": {"agree": 3, "disagree": 0}, "on_each_pair's_order": {"agree": 0, "disagree": 0, "too_close_to_tell": 3}, "mean_difference": 0.147, "mean_absolute_difference_as_percent_of_the_mean_size": 25.7, "mean_absolute_difference_in_changes_between_members_as_percent_of_their_mean_size": 100.0}, "optB88-vdW against rev-vdW-DF2": {"on_each_member's_sign": {"agree": 3, "disagree": 0}, "on_each_pair's_order": {"agree": 1, "disagree": 0, "too_close_to_tell": 2}, "mean_difference": -0.0367, "mean_absolute_difference_as_percent_of_the_mean_size": 6.4, "mean_absolute_difference_in_changes_between_members_as_percent_of_their_mean_size": 64.3}, "RPBE against rev-vdW-DF2": {"on_each_member's_sign": {"agree": 3, "disagree": 0}, "on_each_pair's_order": {"agree": 2, "disagree": 0, "too_close_to_tell": 1}, "mean_difference": 0.193, "mean_absolute_difference_as_percent_of_the_mean_size": 33.9, "mean_absolute_difference_in_changes_between_members_as_percent_of_their_mean_size": 50.0}}}]}